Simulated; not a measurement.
{"formula": "BaGeSiS4", "space_group": "P2_1/m", "property": "point defect", "of": {"defect": "S vacancy", "site": ["S", "4f", 0.2857, 0.5049, 0.5933]}, "method": {"name": "DD-RSH-CAM supercell at one k-point, with the atoms held where r²SCAN+rVV10 left them after a search in PBEsol, and corrected for its size", "program": "VASP 6.6.1, with our DFT code for the band gap and the permittivities, and pydefect 0.10.1 for the correction", "known_error": "Seven anion vacancies' levels were 0.2 eV from measured ones on average."}, "notes": ["Only the nearest neighbours are listed, so longer bonds may be left out.", "The remaining notes are on the crystal's structure and ground state.", "The gap in r²SCAN+rVV10 is typically 20 to 30% too narrow, by our tests."], "caution": "Some of these results are doubtful; see the notes after them.", "values": {"host_band_gap_eV": 4.0, "stable_charges": [2, 0, -1, -2], "further_charges_may_be_stable": true, "transition_levels": [{"charges": "+2/0", "above_valence_band_eV": 1.74, "below_conduction_band_eV": 2.25}, {"charges": "0/-1", "above_valence_band_eV": 3.19, "below_conduction_band_eV": 0.81}, {"charges": "-1/-2", "above_valence_band_eV": 3.59, "below_conduction_band_eV": 0.41}]}, "structure": {"cell": {"a": 7.4, "b": 6.544, "c": 7.726, "beta": 108.05}, "sites": [["Ba", "2e", 0.0119, 0.25, 0.2468], ["Ge", "2e", 0.4877, 0.25, 0.2361], ["Si", "2e", 0.3089, 0.25, 0.7722], ["S", "2e", 0.0718, 0.25, 0.8645], ["S", "2e", 0.585, 0.25, 0.9694], ["S", "4f", 0.2857, 0.5049, 0.5933]], "relaxed_in": "r²SCAN+rVV10", "starting_structure": "a calculated one from the Alexandria database"}, "ground_state": {"method": "r²SCAN+rVV10", "program": "our DFT code", "energy_above_hull_meV_per_atom": 30, "magnetic_order": "none"}, "notes_on_the_results": {"notes": ["Charges from +2 to −2 were calculated, in a supercell of 56 atoms whose images lie 11.0 Å apart. There, at one k-point, VASP relaxed 15 defect structures with PBEsol, and then, with r²SCAN+rVV10, the best at each charge that the defect held. A relaxation stops, often at its first step in the second functional, once it is predicted to gain under 4 meV more in the first or 8 meV in the second, and that gain is counted. One that runs out of steps may have up to 50 meV left. The size correction (after Kumagai and Oba) uses a static permittivity of 7.6 to 13.4 by axis. Of three sites it is on the one that is lowest at a charge of +2, by 1.02 and 1.16 eV in PBEsol. Its other charges were started only there, and on another site its levels may differ.", "VASP then ran DD-RSH-CAM on five of the defect's structures and on the perfect cell, with the atoms held. Those are the states that were stable in r²SCAN or might become so, and the hybrid hasn't tested any other charge. The valence-band top is the perfect cell's highest level, moved by r²SCAN's step from its k-point to the true top, and the gap of 4.0 eV is DD-RSH-CAM's by our DFT code. DD-RSH-CAM's share of exact exchange falls from 100% at short range to 20% at long range, which is the inverse of the crystal's electronic permittivity, and is half way between at 0.4 Å.", "As the Fermi level rises through the gap, the defect's charge seems to go from +2 to 0, then −1, then −2. (+2/0) lies 1.74 eV above the valence-band top and 2.25 eV below the conduction-band bottom. It takes more than one electron at once (negative U), and there the charge +1 lies 0.73 eV higher. (0/−1) lies 3.19 eV above the valence-band top and 0.81 eV below the conduction-band bottom. (−1/−2) lies 3.59 eV above the valence-band top and 0.41 eV below the conduction-band bottom.", "Counting from the valence-band top, the study from r²SCAN+rVV10's energies, in HSE06's gap of 3.4 eV, has (+2/0) at 1.26 eV; (0/−1) at 2.83 eV; (−1/−2) at 3.20 eV. That puts (+2/0) 2.14 eV, (0/−1) 0.57 eV and (−1/−2) 0.20 eV below HSE06's conduction-band bottom.", "At a charge of +2, one Si atom nearby moves 1.1 Å away from the site, and then has 4 S at 2.07 to 2.29 Å. At a charge of 0, its nearest Si (at first 2.14 Å away) moves about 0.2 Å inwards, and its nearest Ge (at first 2.40 Å away) moves about 0.45 Å inwards. At a charge of −1, with one unpaired electron and 63% of the atoms' spin on one Ge, one Ge atom nearby moves 1.0 Å towards the site, and then has 1 S at 2.42 Å and 1 Si at 2.44 Å. At a charge of −2, one Ge atom nearby moves 1.1 Å towards the site, and then has 1 Si at 2.33 Å and 1 S at 2.51 Å.", "The study in r²SCAN has these doubts, which the hybrid hasn't tested. A separate search, for the crystal's doping limits, found this defect lower, with a formation energy at the valence-band top of 7.19 eV at a charge of −2, though perhaps on another site. So a stable charge or a level may be missing or wrong here.", "In the study in r²SCAN, the last electron at a charge of −2 is bound hardly more deeply, if at all, than one that traps itself in the perfect crystal, which gains 0.25 eV with its self-interaction avoided. So it may belong or pass to the host, and that charge may not be stable."]}, "run_times": {"this_property": ["Our DFT code, r²SCAN DFPT permittivity and Born charges with their ground state (14 atoms, 40 k-points, 144-point k-mesh for the field's response in a reduced basis): 2.2 min on 16 vCPUs (AMD EPYC).", "Our DFT code, RPA@r²SCAN dielectric matrix at one q-point with its ground state (14 atoms, 2 k-points, 1,484 empty bands, 150 eV screening cutoff): 24 s on 16 vCPUs (AMD EPYC).", "Our DFT code, DD-RSH-CAM single point (14 atoms, 24 k-points): 91 s on 16 vCPUs (Intel Xeon).", "Our DFT code, DD-RSH-CAM's screened stand-in single point with band energies (14 atoms, 24 k-points, bands at 4 k-points): 2.0 min on 16 vCPUs (AMD EPYC).", "Our DFT code, r²SCAN single point (14 atoms, 24 k-points): 8 s on 4 vCPUs (Intel Xeon).", "Our DFT code, r²SCAN single point (14 atoms, 120 k-points): 7 s on 16 vCPUs (Intel Xeon).", "Our DFT code, r²SCAN single point with band energies, 2 runs (14 atoms, 24 k-points): 7 s (bands at 40 k-points) and 20 s (bands at 85 k-points) on 16 vCPUs (Intel Xeon).", "Our DFT code, r²SCAN single point with band energies, 3 runs (14 atoms): from 15 s (24 k-points, bands at 20 k-points) to 22 s (24 k-points, bands at 36 k-points) on 4 vCPUs (Intel Xeon), summing to 54 s.", "Our DFT code, HSE06 single point with band energies (14 atoms, 24 k-points, bands at 4 k-points): 6.1 min on 16 vCPUs (Intel Xeon).", "Our DFT code, r²SCAN DFPT Γ-point phonons, permittivity and Born charges with their ground state (14 atoms, 40 k-points, 144-point k-mesh for the field's response in a reduced basis): 6.1 min on 16 vCPUs (Intel Xeon).", "pydefect, finite-size charge corrections, 20 runs: 2 to 3 s each on 4 vCPUs, summing to 51 s.", "Its runs, timed or not, include those on the perfect crystal, and the semilocal search for the defect's structures."]}}